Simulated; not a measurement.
{"formula": "CaGe2VO6", "space_group": "C2/c", "property": "refractive index and optical absorption", "method": {"name": "r²SCAN+U by independent particles, moved to HSE06's gap, without excitons, local fields, phonons or spin–orbit coupling", "program": "dft", "known_error": "We have no test on magnets, and in our tests on 54 other crystals with direct gaps over 1.2 eV, it missed the refractive index measured below the gap by 3% on average."}, "notes": ["HSE06 can hold up moments and open a false gap in a compound that is really a metal, as many with one d electron or a mixed valence are.", "The onsets share the error of HSE06's gap. In our tests on seven magnetic oxides of Ti or V, HSE06's gap was 0.9 to 2.2 eV wider than the measured one.", "The remaining notes are on the crystal's structure and ground state.", "In our tests on oxides, the gap in r²SCAN with a U missed measured ones by 0.5 eV on average, and was about as often too wide as too narrow.", "r²SCAN+U can choose the wrong magnetic order, or give one to a crystal that really has none."], "caution": "Some of these results are doubtful; see the notes after them.", "values": {"refractive_index_at_long_wavelengths": 1.89, "electronic_permittivity": 3.57, "refractive_index_at_589_nm": 1.96, "refractive_index_at_589_nm_by_polarisation": {"at 19° from c": 1.91, "along b": 1.93, "at 33° from a": 2.03}, "birefringence_at_long_wavelengths": 0.067, "birefringence_at_589_nm": 0.116, "abbe_number": null, "onset_of_direct_absorption_at_1_per_μm_eV": 1.92, "onset_above_band_gap_eV": 0.34, "onset_of_direct_absorption_at_10_per_μm_eV": 5.43, "direct_absorption_at_589_nm_per_μm": 1.6, "efficiency_of_an_ideal_solar_cell_0.5_μm_thick_by_direct_absorption_percent": 20.7}, "structure": {"cell": {"a": 10.275, "b": 9.012, "c": 5.418, "beta": 104.23}, "sites": [["Ca", "4e", 0, 0.1965, 0.25], ["Ge", "8f", 0.2126, 0.0991, 0.7729], ["V", "4e", 0, 0.5854, 0.25], ["O", "8f", 0.1137, 0.4057, 0.1389], ["O", "8f", 0.134, 0.2604, 0.6514], ["O", "8f", 0.1415, 0.0333, 0.0239]], "relaxed_in": "r²SCAN+U (U = 1 eV on V)", "starting_structure": "a calculated one from the Materials Project"}, "ground_state": {"method": "r²SCAN+U", "program": "dft", "energy_above_hull_meV_per_atom": 62, "magnetic_order": "antiferromagnetic"}, "notes_on_the_results": {"notes": ["Every transition is moved up by 0.84 eV, which makes the least direct gap 1.59 eV, as in HSE06. That is also its band gap, to within 0.02 eV.", "The transition across r²SCAN+U's least direct gap, at Γ, is weak: its Kane energy 2|p|²/m is 0.05 eV, as a mean over polarisations. No transition at that point up to 3.0 eV higher has a mean Kane energy of 1 eV.", "Direct absorption that is under 1 per μm, but can still matter in a thick piece, begins at the least direct gap of 1.59 eV.", "Some polarisation reaches 1 per μm at 1.65 eV, and at 2.55 eV all of them do, a spread of 0.90 eV. The first polarisation lies along b and the last at 16° from c, 90° apart.", "Up to 9 eV, the mean ε₂, smoothed by 0.1 eV, has peaks of 0.54 at 3.2 eV and 0.56 at 4.2 eV.", "Light of 589 nm lies above the direct gap, so the index there is the real part of a complex one, which we haven't tested and which can change fast with the wavelength. The mean index doesn't rise from 656 nm to 486, where it is 1.97 and 1.95, so it has no Abbe number.", "Sunlight (AM1.5G) offers 26.3 mA/cm² above the band gap of 1.58 eV, of which a film 500 nm thick on a mirror, with no reflection at its front, absorbs 17.8. With only the radiative loss of a perfect absorber with that gap, a film's efficiency would be 20.7%. That is as uncertain as the absorption near the edge.", "The shift exceeds the gap that it corrects, so the strength of the absorption near the edge is uncertain. Where that absorption is strong, the index is uncertain too, even at long wavelengths. In a magnet one shift for all transitions is crude, and those within an ion's own shell, which colour many such crystals, are missing.", "The remaining notes are on the crystal's structure and ground state.", "The crystal's relaxation began in space group P2_1/c with 40 atoms in the primitive cell, and ended within 0.03 Å of the higher symmetry of space group C2/c."]}, "run_times": {"this_property": ["HSE06 single point with band energies (20 atoms, 36 k-points, bands at 4 k-points, spin-polarised): 39 s on 16 vCPUs (Intel Xeon 6975P-C).", "r²SCAN+U single point with independent-particle optics (20 atoms, 180 k-points, 45-point k-mesh for the optics, 162 bands, k·p interpolation between the k-points, spin-polarised): 76 s on 16 vCPUs (AMD EPYC).", "r²SCAN+U single point with independent-particle optics (20 atoms, 180 k-points, 1 k-point for the optics, 46 empty bands, spin-polarised): 2.6 min on 16 vCPUs (Intel Xeon).", "Together these used 73 vCPU-minutes."]}}